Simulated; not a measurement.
{"formula": "Ca2GaRhO5", "space_group": "Cmc2_1", "property": "elastic stiffness", "method": {"name": "r²SCAN, from the stresses under strains of about 1% with the atoms relaxed, at 0 K", "program": "dft", "known_error": "In our tests of r²SCAN on semiconductors and insulators without moments, the bulk modulus was typically 6% from the measured one (167 crystals), and the shear modulus 4%, mostly too high (57)."}, "notes": ["The constants are the independent ones, in Voigt's notation, with x along a and y in the plane of a and b.", "The first three moduli are a polycrystal's, as Hill's means of Reuss's and Voigt's bounds, and they give the sound speeds and the Debye temperature. The hydrostatic bulk modulus is a single crystal's, in the limit of zero pressure. The minimum conductivity is Cahill's estimate of what vibrations alone would carry in the same solid fully disordered, at high temperature, and isn't the crystal's.", "An elastically stable crystal can still have unstable vibrations.", "The remaining notes are on the crystal's structure and ground state.", "In our tests on compounds of Rh, Ir, Pd, Pt or Au with oxygen or a halogen, the gap in r²SCAN was typically 30 to 50% narrower than HSE06's, which may itself be too wide."], "values": {"bulk_modulus_GPa": 116, "shear_modulus_GPa": 58.3, "young_modulus_GPa": 150, "poisson_ratio": 0.29, "elastically_stable": true, "elastic_constants_GPa": {"C11": 279, "C12": 81.3, "C13": 52.6, "C22": 332, "C23": 97.1, "C33": 115, "C44": 54.1, "C55": 38.7, "C66": 60.6}, "density_g_per_cm3": 5.24, "hydrostatic_bulk_modulus_GPa": 101, "bulk_modulus_bounds_GPa": [101, 132], "shear_modulus_bounds_GPa": [53.0, 63.7], "universal_anisotropy_index": 1.3, "bulk_over_shear_modulus": 2.0, "young_moduli_along_x_y_z_GPa": [249, 245, 83.0], "linear_compressibilities_along_x_y_z_per_TPa": [2.08, 0.3, 7.51], "longitudinal_sound_speed_km_per_s": 6.09, "transverse_sound_speed_km_per_s": 3.34, "mean_sound_speed_km_per_s": 3.72, "debye_temperature_K": 488, "minimum_lattice_thermal_conductivity_W_per_m_K": 1.4}, "structure": {"cell": {"a": 3.219, "b": 12.875, "c": 10.188}, "sites": [["Ca", "4a", 0, 0.0976, 0], ["Ca", "4a", 0, 0.1455, 0.3691], ["Ga", "4a", 0, 0.466, 0.2206], ["Rh", "4a", 0, 0.2193, 0.642], ["O", "4a", 0, 0.0616, 0.6294], ["O", "4a", 0, 0.2726, 0.011], ["O", "4a", 0, 0.3085, 0.2651], ["O", "4a", 0, 0.3823, 0.6697], ["O", "4a", 0, 0.4961, 0.8931]], "relaxed_in": "r²SCAN", "starting_structure": "a calculated one from the Alexandria database"}, "ground_state": {"method": "r²SCAN", "program": "dft", "energy_above_hull_meV_per_atom": 28, "magnetic_order": "none"}, "run_times": {"this_property": ["r²SCAN relaxation in a fixed cell for the elastic constants, 7 runs (18 atoms, 96 k-points): from 13 s (3 steps) to 28 s (6 steps) on 16 vCPUs (AMD EPYC), summing to 2.7 min."]}}